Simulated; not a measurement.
{"fragment": "Cl", "formula": "Cl", "covered_by": "CO*, 4 in the cell, or 3.6 a nm²", "face": "CoSi₂(111)", "about": "Part of a network of reactions for the thermal atomic layer deposition of CoSi2 on itself. The slab was cut from the crystal at rev-vdW-DF2's lattice (a = 5.349 Å), and is 10.7 Å thick, with its lowest 50% of atoms held and Si outermost. In rev-vdW-DF2 it had the lowest surface energy of 18 endings of 9 low-index faces that aren't polar, each in its smallest cell, at chemical potentials midway between those of the film's equilibria with its two neighbouring solids. In rev-vdW-DF2's tests of this slab with Cl, CO and an adatom, a finer k-mesh than the energies' moved an energy of adsorption by up to 0.02 eV (1.6%), a wider cell (where the site was the same) by 0.01 eV (1.2%), and more held layers by 0.09 eV (7.5%), where the percentages are of those energies' mean size.", "method": "Plane-wave PAW DFT in our DFT code. rev-vdW-DF2 made the structures and vibrations, from starts that learned potentials proposed, and r²SCAN+rVV10, optB88-vdW and RPBE are single points on those structures. optB88-vdW is close kin to rev-vdW-DF2, so their agreement shows little. RPBE has no dispersion, so it binds large fragments too weakly, to the slab and to each other. A star marks what is adsorbed. Energies are electronic, with no zero-point energy unless they say so. PET-MAD ran with D3 dispersion. The slab is Co36Si72, with its lowest 54 atoms held, in a cell of 1.12 nm² by 27.5 Å, with a dipole correction. Its k-mesh is 2×2 shifted for structures and 3×3 shifted for energies, which are extrapolated from a Gaussian smearing of 0.2 eV. Each energy had a search for lower electronic states. rev-vdW-DF2's also tested for a magnet, and the other methods have spin only where it found one. In a bond or a structure the slab's atoms are marked (s) and the layer's (l), and z is from the slab's highest atom under the layer alone. Atoms count as bonded within 1.22 times the sum of their covalent radii plus 0.1 Å, and hollows of different stacking aren't told apart. Wavenumbers are with the slab held still, so by the reduced mass the stretch of a bond to one of its atoms is too low, by up to about half where that atom is much the lighter. The layer is held still too, so the stretch of a heavy atom's bond to one of its light atoms can be several times too low. The layer's copies are spectators, and whatever the equation names is added to them. Every structure has that same count, which stay whole on the slab but are arranged anew, and its energy is taken against the layer alone, as its own search arranged it, which needn't be the lowest way. What is added can squeeze the spectators into the rest of a small cell, which can cost more than on a wide face at this coverage. Only a metal atom that is added, bare or in a complex, may bond to spectators, and not if one of its ligands is their like. Any other bond to one counts as another species, and so as another step. Whether such a layer would form, or last at a process's temperature, isn't tested here.", "the_layer_alone_in_rev-vdW-DF2": {"copies_by_their_bonds": {"C to 1 Co": 4}}, "known_errors": ["Against 9 binding energies of H, O and small molecules on Ru, Rh and Ir, derived from measurements, the mean absolute error was 0.33 eV (29% of the mean size) in rev-vdW-DF2, 0.49 (43%) in r²SCAN+rVV10, 0.33 (29%) in optB88-vdW and 0.29 (25%) in RPBE. In rev-vdW-DF2, all of them were too strong. RPBE's error is mostly that of NH₃ and two alkanes, which it binds too weakly or not at all. In rev-vdW-DF2, 7 differences between them of over 0.2 eV (0.61 on average) were 25% off, and 100% had the right sign. So rev-vdW-DF2 missed our pass mark (0.2 eV and 25%, with differences under 50% off and 85% right in sign). Trends between faces are barely tested. No measured case had a halogen, a precursor or a large ligand, or was on Mo or a compound.", "That check is of clean faces. Among spectators only two values were checked, water's binding among O on Ru and CO's barrier to burning among O on Rh (with 0.44 of a layer, against the measured 0.5), and the mean absolute error was 0.18 eV (20% of the mean size) in rev-vdW-DF2, 0.33 (37%) in r²SCAN+rVV10, 0.18 (21%) in optB88-vdW and 0.27 (30%) in RPBE. These are too few for a pass.", "A lower arrangement may exist. A fragment that is no step's reactant has seldom had such a start.", "Of 161 random states and tops on covered faces, a search twice as long from another seed found one lower by over 0.1 eV for 29 (18%), by 1.12 eV at most, and only a higher one for 25. It found one for 1 of the 2 that had none.", "In 14 random cases with no spin in the narrower cells, VASP's r²SCAN+rVV10 gave the saddles' heights over their two ends within 0.008 eV of this program's on average (1.0% of their mean size), and 0.04 eV at worst."], "search": "The learned potential PET-MAD relaxed 65 starts, and then 32 changes to the lowest. Another learned potential relaxed the lowest again. DFT relaxed 4 of the proposed structures.", "reaction": "Cl(g) → Cl*", "its_energy_eV": {"covered": {"rev-vdW-DF2": -3.25, "r²SCAN+rVV10": -3.25, "optB88-vdW": -3.27, "RPBE": -2.83, "range": "0.44 eV, 14% of their mean size (0.02 eV without RPBE)", "signs": "agree"}, "clean": {"rev-vdW-DF2": -3.22, "r²SCAN+rVV10": -3.37, "optB88-vdW": -3.16, "RPBE": -2.75}}, "rise_from_the_clean_face_eV": {"rev-vdW-DF2": -0.03, "r²SCAN+rVV10": 0.12, "optB88-vdW": -0.11, "RPBE": -0.08, "range": "0.23 eV, of values near zero (0.23 eV without RPBE)", "signs": "differ"}, "in_rev-vdW-DF2": {"bonded": "Cl to 1 Si", "bonded_on_the_clean_face": "Cl to 1 Co and 1 Si", "bonds_to_the_slab_Å": {"Cl1–Si(s)": [2.11]}, "bader_charge_e": -0.73, "work_function_eV": {"the_layer_alone": 5.38, "with_it": 5.59}, "to_the_nearest_spectators_Å": ["Cl1–C(l) 4.39", "Cl1–C(l) 4.40", "Cl1–C(l) 5.78"], "structure_Å": "Cl1 0.00 0.00 2.23; Si(s) 0.06 -0.03 0.13; C(l) -3.70 -2.23 1.45; C(l) 0.09 4.32 1.45; C(l) -5.64 1.02 1.46"}, "run_times": ["a search for a fragment's layers with the learned potential PET-MAD (144 atoms): 5,457 s on 16 vCPUs (AMD EPYC).", "anneals by molecular dynamics, and relaxations with a learned potential, and not DFT (116 atoms): 148 s on one shared H100.", "relaxations with a learned potential, and not DFT, 2 runs (116 to 117 atoms): 1 s each on one shared H100.", "rev-vdW-DF2 relaxation of a slab in our DFT code, 8 runs (116 to 117 atoms): 55 to 134 s each on 16 vCPUs (AMD EPYC, Intel Xeon).", "rev-vdW-DF2 single point on a slab in our DFT code, with a search for lower electronic states, 3 runs (116 to 117 atoms): 50 to 594 s each on 16 vCPUs (AMD EPYC).", "a search for a fragment's poses with the learned potential PET-MAD (109 atoms): 85 s on 16 vCPUs (AMD EPYC).", "a search for a fragment's poses among spectators with the learned potential PET-MAD (117 atoms): 515 s on 16 vCPUs (Intel Xeon).", "r²SCAN+rVV10 single point on a slab in our DFT code, with a search for lower electronic states, 2 runs (116 to 117 atoms): 189 to 226 s each on 16 vCPUs (AMD EPYC).", "optB88-vdW single point on a slab in our DFT code, with a search for lower electronic states, 2 runs (116 to 117 atoms): 78 to 122 s each on 16 vCPUs (AMD EPYC, Intel Xeon).", "RPBE single point on a slab in our DFT code, with a search for lower electronic states, 2 runs (116 to 117 atoms): 45 to 49 s each on 16 vCPUs (AMD EPYC).", "rev-vdW-DF2 force constants of an adsorbate by finite differences in our DFT code (117 atoms): 110 s on 16 vCPUs (AMD EPYC)."]}